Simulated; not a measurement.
{"formula": "Zn13Ga3", "space_group": "Amm2", "property": "plasma frequency and Fermi velocity", "method": {"name": "r²SCAN", "program": "The DFT code and BoltzTraP2 26.3.1", "known_error": "In our tests on 28 metals, its plasma frequencies missed the measured ones by 13% in the median and were mostly too high, most of all in the magnets Fe and FeSn, at 1.7 and 2.6 times the measured."}, "notes": ["BoltzTraP2 interpolated the bands from 2207 irreducible k-points. The sums over the Fermi surface are at 300 K, without spin–orbit coupling. The plasma frequency is Drude's, unscreened. All electrons are taken to have one mean free path λ, which isn't calculated. Correlations that make electrons heavier are left out."], "caution": "The crystal's structure or ground state is in some doubt; see the notes after the results.", "values": {"plasma_frequency_eV": 6.4, "rms_fermi_velocity_1e5_m_per_s": 10.2, "resistivity_times_mean_free_path_1e-16_ohm_m2": 13.1, "lowest_plasma_frequency_eV": 6.27, "highest_plasma_frequency_eV": 6.64, "resistivity_times_mean_free_path_along_best_axis_1e-16_ohm_m2": 12.3, "resistivity_times_mean_free_path_along_worst_axis_1e-16_ohm_m2": 14.3}, "structure": {"cell": {"a": 5.036, "b": 8.326, "c": 13.134}, "sites": [["Zn", "2a", 0, 0, -0.0011], ["Zn", "2a", 0, 0, 0.4931], ["Zn", "2b", 0.5, 0, 0], ["Zn", "4c", 0.2494, 0, 0.3146], ["Zn", "4d", 0, 0.2496, 0.2436], ["Zn", "4e", 0.5, 0.2492, 0.2437], ["Zn", "8f", 0.2496, 0.2506, 1.0674], ["Ga", "2b", 0.5, 0, 0.4921], ["Ga", "4c", 0.2505, 0, 0.8207]], "relaxed_in": "r²SCAN", "starting_structure": "a calculated one from the Alexandria database"}, "ground_state": {"method": "r²SCAN", "program": "dft", "energy_above_hull_meV_per_atom": 28, "magnetic_order": "none"}, "notes_on_the_results": {"notes": ["The plasma frequency is 6.64 eV along a, 6.29 along c and 6.27 along b, with a root mean square of 6.40. On their own k-mesh, these sums have 0.26 states per eV and atom at the Fermi level.", "The resistivity times λ is 12.3 × 10⁻¹⁶ Ω m² along a, 12.9 along c and 14.3 along b, with a harmonic mean of 13.1.", "The remaining notes are on the crystal's structure and ground state.", "The crystal's relaxation moved far from the starting structure."]}, "run_times": {"this_property": ["r²SCAN single point with band energies, 9 runs (16 atoms, 150 k-points): from 11 s (bands at 60 k-points) to 2.8 min (bands at 2,207 k-points) on 16 vCPUs (AMD EPYC), summing to 8.4 min.", "BoltzTraP2, band interpolation and Boltzmann transport, 5 runs (16 atoms, 6 bands): from 10 s (60 irreducible k-points) to 33 s (2,207 irreducible k-points) on 4 vCPUs (Intel Xeon), summing to 86 s.", "Together these used 2.3 vCPU-hours."]}}